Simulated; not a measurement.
{"formula": "Sr3PtAu2", "space_group": "Cmmm", "property": "Mössbauer parameters", "of": {"nucleus": "197Au"}, "method": {"name": "r²SCAN", "program": "dft", "known_error": "Those of linear gold(I) were 11 to 38% too small, and those of square-planar gold(III) up to 1.9 mm/s off, most of all where the measured one is near zero."}, "notes": ["Spin–orbit coupling is left out, which can move the gradients at and beside Pt and Au. In our tests it moved some heavy elements' by next to nothing, and Bi's in Bi₂Se₃ by over half.", "Where the asymmetry is near 1, the signs and Vzz's axis say little.", "The line was fitted to shifts from −1.47 to +2.45 mm/s, so one outside that range may be further off."], "caution": "Some of these results are doubtful; see the notes after them.", "values": {"sites": {"Au1": {"isomer_shift_mm_per_s": null, "quadrupole_splitting_mm_per_s": -0.38, "Vzz_1e21_V_per_m2": -3.55, "asymmetry": 0.22, "Vzz_axis": "along c"}, "Au2": {"isomer_shift_mm_per_s": null, "quadrupole_splitting_mm_per_s": -0.2, "Vzz_1e21_V_per_m2": -1.66, "asymmetry": 0.86, "Vzz_axis": "along b"}, "Au3": {"isomer_shift_mm_per_s": null, "quadrupole_splitting_mm_per_s": 0.28}}}, "structure": {"cell": {"a": 5.307, "b": 15.916, "c": 7.528}, "sites": [["Sr", "4k", 0, 0, 0.2446], ["Sr", "8n", 0, 0.3301, 0.2402], ["Pt", "4i", 0, 0.1637, 0], ["Au", "2b", 0.5, 0, 0], ["Au", "2c", 0.5, 0, 0.5], ["Au", "4j", 0, 0.1662, 0.5]], "relaxed_in": "r²SCAN", "starting_structure": "a calculated one from the Alexandria database"}, "ground_state": {"method": "r²SCAN", "program": "dft", "energy_above_hull_meV_per_atom": 66, "magnetic_order": "none"}, "notes_on_the_results": {"notes": ["The parameters are for atoms at rest. Velocities are for the γ ray of 77.3 keV. The splitting has the sign of eQVzz, for the ground level's tabulated quadrupole moment Q of +547 mb (Stone, IAEA, INDC(NDS)-0833, 2021). A site's number counts its element's sites in the structure's order.", "At Au1 the isomer shift comes out as +7.38 mm/s.", "At Au1, a coarser mesh of k-points changes the quadrupole splitting by 0.04 mm/s.", "At Au2 the isomer shift comes out as +6.92 mm/s.", "At Au2, a coarser mesh of k-points changes the quadrupole splitting by 0.03 mm/s.", "At Au3 the isomer shift comes out as +7.12 mm/s.", "At Au3, a coarser mesh of k-points changes the quadrupole splitting by 0.11 mm/s.", "So its gradient, in 10²¹ V/m², isn't given as a value: Vzz = +2.41 along c and η = 0.75.", "By Löwdin's projections in the DFT code, Au1's d orbitals hold 9.70 electrons, and dxy + dx²−y² − (dxz + dyz)/2 − dz² is 0.00, with z along the axis of Vzz; Au2's d orbitals hold 9.71 electrons, and dxy + dx²−y² − (dxz + dyz)/2 − dz² is 0.00, with z along the axis of Vzz; Au3's d orbitals hold 9.71 electrons, and dxy + dx²−y² − (dxz + dyz)/2 − dz² is 0.00, with z along the axis of Vzz. These counts move charge from anions to cations, so they compare only between sites with like neighbours, and to about 0.03 electron. A positive imbalance makes Vzz more positive, but uneven p orbitals, which aren't counted, often outweigh it.", "The isomer shift is against a source in Pt, from the density at the nucleus by a straight line that is fitted to the measured shifts of 12 sites. It misses those by nearly a fifth of their range, so the shift isn't given as a value."]}, "run_times": {"this_property": ["r²SCAN single point with electric field gradients (12 atoms, 576 k-points): 2.4 min on 4 vCPUs (Intel Xeon).", "r²SCAN single point with electric field gradients on a coarser k-mesh as a check (12 atoms, 320 k-points): 90 s on 4 vCPUs (Intel Xeon).", "r²SCAN single point (12 atoms, 320 k-points): 13 s on 16 vCPUs (AMD EPYC).", "Together these used 19 vCPU-minutes."]}}